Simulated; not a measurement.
{"formula": "C13H12O3", "space_group": "P2_1", "property": "Bader charges", "method": {"name": "r²SCAN+rVV10, with Bader's analysis of the density", "program": "our DFT code", "known_error": "In our tests on over 100 crystals, our DFT code's and VASP's mean charges of an element differed by 0.01 e in the median, and by about 0.3 e at most, in perchlorates, where our DFT code's match a calculation with all the electrons."}, "notes": ["Sites are numbered by element in the order of the structure's list, and are given only where an element's atoms differ by 0.05 e or more.", "A Bader charge is not an oxidation state: in a salt it's usually smaller, and in an alloy it also counts how the atoms share the space.", "Our own script averages the atoms' charges, and gives any maximum of the density on a bond between two like atoms of a non-metal or metalloid to those atoms.", "The remaining notes are on the crystal's structure and ground state.", "In a crystal of molecules, the gap in r²SCAN+rVV10 was typically 35 to 45% narrower than by G₀W₀ in our tests."], "structure": {"cell": {"a": 6.455, "b": 10.899, "c": 7.872, "beta": 110.5}, "sites": [["C", "2a", 0.0196, 0, 0.0625], ["C", "2a", 0.1641, 0.9975, 0.2323], ["C", "2a", 0.1791, 0.3895, 0.5025], ["C", "2a", 0.2015, 0.5538, 0.9914], ["C", "2a", 0.2474, 0.6536, 0.898], ["C", "2a", 0.2498, 0.5174, 0.5224], ["C", "2a", 0.3278, 0.2987, 0.5409], ["C", "2a", 0.3732, 0.5067, 0.1408], ["C", "2a", 0.3704, 0.1525, 0.905], ["C", "2a", 0.3918, 0.9478, 0.2822], ["C", "2a", 0.4145, 0.0546, 0.8091], ["C", "2a", 0.4287, 0.8248, 0.3799], ["C", "2a", 0.4593, 0.702, 0.9488], ["H", "2a", 0.0025, 0.3741, 0.4436], ["H", "2a", 0.0659, 0.9593, 0.9546], ["H", "2a", 0.1193, 0.0327, 0.3439], ["H", "2a", 0.1148, 0.6936, 0.7854], ["H", "2a", 0.2046, 0.1901, 0.8644], ["H", "2a", 0.2772, 0.2042, 0.5088], ["H", "2a", 0.2638, 0.7433, 0.511], ["H", "2a", 0.2839, 0.0159, 0.6942], ["H", "2a", 0.3408, 0.4306, 0.2166], ["H", "2a", 0.3478, 0.7553, 0.2773], ["H", "2a", 0.439, 0.9379, 0.162], ["H", "2a", 0.4908, 0.7781, 0.8728], ["O", "2a", 0.1227, 0.603, 0.4585], ["O", "2a", 0.3385, 0.823, 0.5205], ["O", "2a", 0.4641, 0.5426, 0.604]], "relaxed_in": "r²SCAN+rVV10", "starting_structure": "a measured one from the Crystallography Open Database"}, "values": {"mean_charges_e": {"C": 0.17, "H": 0.11, "O": -1.18}, "charges_of_unlike_sites_e": {"C1": -0.03, "C2": -0.04, "C3": -0.04, "C4": -0.02, "C5": -0.05, "C6": 1.58, "C7": -0.04, "C8": -0.06, "C9": -0.05, "C10": 0.42, "C11": -0.05, "C12": 0.56, "C13": -0.04, "H1": 0.1, "H2": 0.05, "H3": 0.06, "H4": 0.04, "H5": 0.06, "H6": 0.1, "H7": 0.63, "H8": 0.07, "H9": 0.06, "H10": 0.06, "H11": 0.06, "H12": 0.07, "O1": -1.23, "O2": -1.16, "O3": -1.13}, "mean_basin_volumes_Å3": {"C": 10.1, "H": 6.0, "O": 15.6}}, "ground_state": {"method": "r²SCAN+rVV10", "program": "our DFT code", "energy_above_hull_meV_per_atom": 227, "magnetic_order": "none"}, "notes_on_the_results": {"notes": ["The basins leave out 3% of the cell, where the density is under 0.001 electrons per bohr³."]}, "run_times": {"this_property": ["Our DFT code, r²SCAN+rVV10 single point with Bader charges (56 atoms, 90 k-points): 54 s on 16 vCPUs (AMD EPYC)."]}}